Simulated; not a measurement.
{"formula": "BaAl4", "space_group": "I4/mmm", "property": "relaxed structure and formation energy", "method": {"name": "r²SCAN", "program": "dft", "known_error": "On alloys and other crystals with few anions or none in our tests, it missed measured formation enthalpies by 0.05 eV per atom and volumes by 1.5% on average."}, "notes": ["A learned potential took the relaxation's first steps, and DFT finished it. No distortion of lower symmetry was looked for, except any that an order of spins or orbitals brings, so the crystal may be unstable against one.", "The hull is built from a list of measured and predicted phases of these elements, in the same method. Most of those were relaxed by a learned potential and then loosely by DFT, which in a few left the potential's cell as it was.", "The states at the Fermi level are averaged over about 0.1 eV.", "A label such as Al1 counts that element's sites, in the structure's order.", "The formation energy is relative to bcc Ba and fcc Al."], "values": {"formation_energy_eV_per_atom": -0.28, "energy_above_hull_meV_per_atom": 0, "cohesive_energy_eV_per_atom": 3.56, "band_gap_eV": 0.0, "states_at_fermi_level_per_eV_per_atom": 0.23, "unenhanced_sommerfeld_coefficient_mJ_per_K2_per_mol_of_atoms": 0.55, "density_g_per_cm3": 3.45, "volume_Å3_per_atom": 23.63, "magnetic_order": "none", "dimensions_of_bonding": 3, "is_polar": false, "nearest_neighbours_Å": {"Al–Al": 2.7, "Ba–Al": 3.5}, "neighbours": {"Ba": "16 Al (8 at 3.50 and 8 at 3.64 Å)", "Al1": "8 Al (4 at 2.72 and 4 at 3.23 Å) and 4 Ba at 3.64 Å [distorted cuboctahedron]", "Al2": "5 Al (1 at 2.70 and 4 at 2.72 Å) and 4 Ba at 3.50 Å"}, "lowest_mixture_of_other_formulas": [{"formula": "BaAl2", "space_group": "P4/nmm", "share_of_atoms": 0.6, "formation_energy_eV_per_atom": -0.291, "structure_is_by_analogy": true}, {"formula": "Al", "share_of_atoms": 0.4}], "energy_above_that_mixture_meV_per_atom": -106}, "measured": ["The measured melting point is 1377 K (quoted by Benhafid et al., Journal of Phase Equilibria and Diffusion, 2019).", "Measured: density 3.54 g/cm³ (X-ray density).", "Measured: formation enthalpy -28 kcal/mol, or -0.243 eV/atom (298 K).", "Measured: formation enthalpy -28 kcal/mol (298 K)."], "structure": {"cell": {"a": 4.57, "c": 11.313}, "sites": [["Ba", "2a", 0, 0, 0], ["Al", "4d", 0, 0.5, 0.25], ["Al", "4e", 0, 0, 0.3805]], "relaxed_in": "r²SCAN", "before_relaxation": {"source": "a calculated one from the Materials Project", "space_group": "I4/mmm", "cell": {"a": 4.563, "c": 11.355}, "sites": [["Ba", "2a", 0, 0, 0], ["Al", "4d", 0, 0.5, 0.25], ["Al", "4e", 0, 0, 0.3801]]}}, "notes_on_the_results": {"notes": ["Learned potentials relaxed some other structures of this formula and put them higher, and DFT didn't calculate them. The nearest is in space group C2/m, and is estimated to lie about 140 meV per atom higher.", "The relaxed crystal is itself among the listed phases, one from the Materials Project, and the Materials Project or the COD lists a sample in its space group.", "No moments survive from a start with parallel spins.", "Its electrons could fill whole bands, but these overlap the next by at least 0.75 eV."]}, "run_times": {"relaxation_and_ground_state": ["r²SCAN single point, 4 runs (5 atoms): from 2 s (256 k-points, light settings) to 4 s (256 k-points, spin-polarised, light settings) on 4 vCPUs (AMD EPYC), summing to 14 s.", "r²SCAN relaxation (5 atoms, 400 k-points, 5 steps): 9 s on 4 vCPUs (AMD EPYC).", "r²SCAN single point with band energies, 3 runs (5 atoms, 400 k-points): from 3 s (bands at 73 k-points) to 6 s (bands at 153 k-points) on 4 vCPUs (AMD EPYC), summing to 12 s.", "r²SCAN single point with band energies (5 atoms, 400 k-points, bands at 548 k-points): 3 s on 16 vCPUs (AMD EPYC).", "Together these used 3.1 vCPU-minutes."]}}